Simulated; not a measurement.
{"formula": "K2Na2CeS4", "space_group": "C2/m", "property": "effective masses", "method": {"name": "r²SCAN+rVV10 without spin–orbit coupling or phonons, as the bare bands' conductivity masses, averaged over each edge's carriers at 300 K", "program": "The DFT code and BoltzTraP2 26.3.1"}, "notes": ["A carrier's mass is the harmonic mean over directions.", "The distance to the next band is the least at one k-point, among the states within 0.1 eV of the edge.", "Values are capped at 50 mₑ. A heavier mass is only rough, and the interpolation's noise can make it far too light.", "Coordinates of k are in the reciprocal axes of the conventional cell.", "The remaining notes are on the crystal's structure and ground state.", "r²SCAN leaves the 4f electron of trivalent Ce at the Fermi level, which can make an insulator a metal. A partly filled 4f shell has several states in r²SCAN, and a calculation can end in one that is up to 0.1 eV per atom above the lowest.", "The gap in r²SCAN+rVV10 is typically 20 to 30% too narrow, by our tests."], "caution": "Some of these results are doubtful; see the notes after them.", "values": {"electron_mass_mₑ": 34, "electron_masses_by_direction_mₑ": {"along b": 12, "at 12° from the normal to the bc plane": "over 50", "at 12° from c": "over 50"}, "electron_density_of_states_mass_mₑ": 35, "effective_density_of_conduction_states_at_300_K_per_cm3": 5.1e+21, "conduction_bottom_at": "zone-boundary point k = (0.5, 0.5, −0.5)", "distance_to_the_next_conduction_band_eV": 0.01, "hole_mass_mₑ": 3.5, "hole_masses_by_direction_mₑ": {"along b": 2.3, "at 5° from the normal to the ab plane": 2.5, "at 5° from a": 24}, "hole_density_of_states_mass_mₑ": 4.9, "effective_density_of_valence_states_at_300_K_per_cm3": 2.7e+20, "valence_top_at": "near k = (0.4, 0, 0.3)", "distance_to_the_next_valence_band_eV": 0.0}, "structure": {"cell": {"a": 14.642, "b": 4.261, "c": 10.433, "beta": 127.14}, "sites": [["K", "4i", 0.1773, 0, 0.7943], ["Na", "4i", 0.3518, 0, 0.6195], ["Ce", "2a", 0, 0, 0], ["S", "4i", 0.2107, 0, 0.2875], ["S", "4i", 0.4329, 0, 0.1015]], "relaxed_in": "r²SCAN+rVV10", "starting_structure": "a calculated one from the Alexandria database"}, "ground_state": {"method": "r²SCAN+rVV10", "program": "dft", "energy_above_hull_meV_per_atom": 54, "magnetic_order": "none"}, "notes_on_the_results": {"notes": ["The conduction band comes within 0.02 eV of its bottom at a point near k = (0.4, 0, 0.3) too.", "Electrons, whose edge lies at the zone-boundary point k = (0.5, 0.5, −0.5): 11.5 mₑ along b, 2500 at 12° from the normal to the bc plane and over 2800 at 12° from c, with a harmonic mean of 34.2. Their band comes within 0.02 eV of that edge at a point near k = (0.4, 0, 0.3), where the gap counts as direct. Their density-of-states mass, with all bands and valleys, is 34.6 mₑ. At the edge's own wavevector, the next band lies 0.04 eV higher. Among the states within 0.1 eV of the edge, that vertical distance falls to about 0.01 eV.", "HSE06 puts a band edge in another valley, so the masses may differ from these.", "The conduction band may be cerium's 4f, which r²SCAN misplaces.", "The remaining notes are on the crystal's structure and ground state.", "Its Ce comes out tetravalent, with no moment, which is doubtful in a compound without N, O, F or Cl: in our tests Ce was trivalent in all 30 such compounds that had a gap and a measured structure, though most of their formulas ask for that. So the real crystal, if it exists, may have moments on Ce, and then a narrower gap or none, whatever the method's usual error."], "on_the_method": {"known_error": "We have no test on bands as narrow as its electrons' and holes', whose masses depend strongly on the functional, and whose real carriers often hop as small polarons."}}, "run_times": {"this_property": ["r²SCAN+rVV10 single point with band energies, 5 runs (9 atoms, 40 k-points): from 7 s (bands at 288 k-points) to 16 s (bands at 320 k-points) on 16 vCPUs, summing to 61 s.", "r²SCAN+rVV10 single point with band energies (9 atoms, 40 k-points, bands at 2 k-points): 4 s on 4 vCPUs (AMD EPYC).", "BoltzTraP2, band interpolation and Boltzmann transport (9 atoms, 12 bands, 574 irreducible k-points): 12 s on 4 vCPUs (AMD EPYC).", "Together these used 17 vCPU-minutes."]}}